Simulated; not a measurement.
{"formula": "ZnS", "space_group": "P6_3mc", "property": "point defect", "of": {"defect": "In on Zn's site", "site": ["Zn", "2b", "1/3", "2/3", 0.1001]}, "method": {"name": "DD-RSH-CAM supercell at one k-point, with the atoms held where r²SCAN left them after a search in PBEsol, and corrected for its size", "program": "VASP 6.6.1, with our DFT code for the band gap and the permittivities, and pydefect 0.10.1 for the correction", "known_error": "Seventeen donors' levels were 0.19 eV from measured ones on average, but the six deeper than 0.1 eV were 0.4 off and the worst 1.7."}, "notes": ["VASP then ran DD-RSH-CAM on four of the defect's structures and on the perfect cell, with the atoms held. Those are the states that were stable in r²SCAN or might become so, and the hybrid hasn't tested any other charge. The valence-band top is the perfect cell's highest level, moved by r²SCAN's step from its k-point to the true top, and the gap of 4.1 eV is DD-RSH-CAM's by our DFT code. DD-RSH-CAM's share of exact exchange falls from 100% at short range to 18% at long range, which is the inverse of the crystal's electronic permittivity, and is half way between at 0.4 Å.", "The exact exchange is cut off at 9.4 Å, the radius of a sphere of the supercell's volume, but the nearest images lie only 11.4 Å apart. A bond's or an ion's electrons spread over an Å or two, so they partly exchange with their own copies, which lowers the valence band, and can put a level in DD-RSH-CAM too high in the gap by perhaps 0.2 eV.", "The remaining notes are on the crystal's structure and ground state.", "The gap in r²SCAN is typically 20 to 30% too narrow, by our tests."], "caution": "Some of these results are doubtful; see the notes after them.", "structure": {"cell": {"a": 3.811, "c": 31.137}, "sites": [["Zn", "2a", 0, 0, 0], ["Zn", "2a", 0, 0, 0.2002], ["Zn", "2b", "1/3", "2/3", 0.1001], ["Zn", "2b", "1/3", "2/3", 0.4001], ["Zn", "2b", "1/3", "2/3", 0.8001], ["S", "2a", 0, 0, 0.0749], ["S", "2a", 0, 0, 0.2751], ["S", "2b", "1/3", "2/3", 0.1752], ["S", "2b", "1/3", "2/3", 0.475], ["S", "2b", "1/3", "2/3", 0.8751]], "relaxed_in": "r²SCAN", "starting_structure": "a measured one from the Crystallography Open Database"}, "values": {"stable_charges": null, "transition_levels": null}, "ground_state": {"method": "r²SCAN", "program": "our DFT code", "energy_above_hull_meV_per_atom": 0, "magnetic_order": "none"}, "notes_on_the_results": {"notes": ["Charges from +1 to −1 were calculated, in a supercell of 180 atoms whose images lie 11.4 Å apart. There, at one mean-value k-point, away from Γ, VASP relaxed 14 defect structures with PBEsol, and then, with r²SCAN, the best at each charge that the defect held. A relaxation stops, often at its first step in the second functional, once it is predicted to gain under 4 meV more in the first or 8 meV in the second, and that gain is counted. One that runs out of steps may have up to 50 meV left. The size correction (after Kumagai and Oba) uses a static permittivity of 8.5 to 8.6 by axis. Of three sites it is on the one that is lowest at a charge of +1, by 0.00 and 0.02 eV in PBEsol. Its other charges were started only there, and on another site its levels may differ. Of the five sites that Zn has, only three were calculated.", "Its levels in DD-RSH-CAM aren't settled, since the exact exchange reaches too far for a supercell of this shape.", "Counting from the valence-band top, the study from r²SCAN's energies, in HSE06's gap of 3.4 eV, has (+1/0) at 2.76 eV. That puts (+1/0) 0.62 eV below HSE06's conduction-band bottom. That study's energy at a charge of 0 isn't plain r²SCAN's, whose self-interaction tends to spread a carrier. The trapped electron's energy is taken from its orbital, as calculated in the same structure without that carrier. Not all of that study's levels are settled.", "These further numbers aren't settled. By DD-RSH-CAM's own states, at +1, 0 and −1, (+1/0) lies 0.32 eV below the conduction-band bottom, and (0/−1) lies 0.29 eV below the conduction-band bottom.", "Another form of this crystal is 1 meV per atom lower, so this one may be unstable to a distortion that this supercell can't hold."]}, "run_times": {"this_property": ["Our DFT code, r²SCAN DFPT permittivity and Born charges with their ground state (20 atoms, 49 k-points, further k-points of its own for the field's response): 33 s on 16 vCPUs (AMD EPYC).", "Our DFT code, RPA@r²SCAN dielectric matrix at one q-point with its ground state (20 atoms, 4 k-points, 1,633 empty bands, 150 eV screening cutoff): 81 s on 16 vCPUs (Intel Xeon).", "Our DFT code, DD-RSH-CAM single point (20 atoms, 36 k-points): 80 s on 16 vCPUs (AMD EPYC).", "Our DFT code, r²SCAN single point (20 atoms, 36 k-points): 9 s on 4 vCPUs (AMD EPYC).", "Our DFT code, HSE06 single point (20 atoms, 36 k-points): 36 s on 16 vCPUs (AMD EPYC).", "Our DFT code, r²SCAN single point with band energies (20 atoms, 64 k-points, bands at 4 k-points): 15 s on 4 vCPUs (AMD EPYC).", "Our DFT code, r²SCAN DFPT Γ-point phonons, permittivity and Born charges with their ground state (20 atoms, 49 k-points, further k-points of its own for the field's response): 92 s on 16 vCPUs (AMD EPYC).", "pydefect, finite-size charge corrections, 23 runs: 3 to 13 s each on 4 vCPUs, summing to 1.7 min.", "Its runs, timed or not, include those on the perfect crystal, and the semilocal search for the defect's structures."]}}